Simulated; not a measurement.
{"formula": "HfAl2", "space_group": "P6_3/mmc", "property": "phonon-limited electrical resistivity", "method": {"name": "An attempt at harmonic phonons and their coupling to the electrons by linear response in PBEsol, with spin–orbit coupling, and then at the Boltzmann equation, whose result our own script scales to the converged plasma energy", "program": "dft"}, "notes": ["The second relaxation has no spin–orbit coupling.", "It's in PBEsol since we don't run r²SCAN's linear response with spin–orbit coupling."], "caution": "Some of these results are doubtful; see the notes after them.", "structure": {"cell": {"a": 5.232, "c": 8.645}, "sites": [["Hf", "4f", "1/3", "2/3", 0.0643], ["Al", "2a", 0, 0, 0], ["Al", "6h", 0.8292, 0.6584, 0.25]], "relaxed_in": "r²SCAN", "starting_structure": "a calculated one from the Materials Project"}, "values": {"resistivity_300K_microohm_cm": null}, "ground_state": {"method": "r²SCAN", "program": "dft", "energy_above_hull_meV_per_atom": 0, "magnetic_order": "none"}, "notes_on_the_results": {"notes": ["No value is given. Its Fermi surface has features that are too fine for the mesh. There were 2 runs, in which the phonons' mesh, the k-points and the Fermi surface's mesh stood for supercells of the following widths. At 16, 31 and 94 Å, the Fermi surface wasn't well resolved, and λ was 0.21. At 16, 31 and 125 Å, the same happened. No larger mesh was tried, by our limits on a calculation's memory and time.", "The run's numbers follow all the same. They may be far off.", "The DFT code relaxed the crystal again in PBEsol, where its volume is 1.0% smaller. Linear response gave its harmonic phonons and their coupling to the electrons, with spin–orbit coupling, on a mesh that stands for a supercell 16 Å wide. The electrons' smearing of 0.4 eV, with which the phonons were calculated, can hide a weak charge-density wave. For the sums over the Fermi surface, the phonons and their coupling were interpolated onto a much denser mesh.", "By the Boltzmann equation, phonons give a perfect crystal 47.7 μΩ cm at 300 K, as the inverse of its mean conductivity. It is 48.2 in the plane of a and b, and 46.7 along c.", "Carriers, in PBEsol: a plasma energy of 1.70 eV, 0.45 states per eV per atom at the Fermi level, and a root mean square speed of 0.20 × 10⁶ m/s. The plasma energy is a root mean square over directions. It is 1.62 in the plane of a and b, and 1.86 along c. The density of states is averaged over much less than 0.1 eV, and a mean over that range differs from it.", "Scattering: λ = 0.21, and λ_tr = 0.27 with each collision counted by how much it turns the current. Half of λ_tr comes from phonons under 15.0 meV. The lifetime, by Drude's formula, is 35.4 fs.", "In μΩ cm, the resistivity is 1207 λ_tr over the square of the plasma energy in eV, times 0.94 for how fully 300 K excites the phonons, and times 0.45 for the rest: the current favours the states that scatter least, and the bands change within kT of the Fermi level. With only the temperature and the phonons' excitation changed, as in Ziman's formula, it rises by 0.372% per K at 300 K, and falls to 7.09 μΩ cm at 77 K, where that formula errs high. Half of the resistivity at 77 K comes from phonons under 14.4 meV.", "The mean free path, weighted by the current, is 11.3 nm. A square wire 8 nm wide along c, the best of three directions at right angles, would have 90.0 μΩ cm, if its walls scatter every electron diffusely. Wires in other directions may differ: in our two tests on cubic metals, they gave up to 7% more in NiAl, and about twice as much in ReO₃.", "By Drude's formula, the resistivity is scaled from the plasma energy on the Fermi surface's mesh to the converged one. The mean free path isn't scaled, and its change with the mesh isn't given. With an eighth of the points on the mesh for the Fermi surface, the resistivity comes out within 1%, and the wire's differs by 2%. The density of states on the mesh for the Fermi surface is 30% above the converged one, so λ is probably about as much too high. The figure that is given for the states at the Fermi level is the converged one, and not the mesh's. These numbers are from the run at 16, 31 and 125 Å. At q = (0.5, 0, 0) and q = (0.5, 0, 0.5) in the reciprocal axes of the cell that is given, where a distortion would double the primitive cell, the phonons are merely interpolated, so an instability there could be missed.", "The Fermi level lies on a narrow peak, where the density of states is 37% above its mean over about 0.2 eV either way. The smeared phonons don't feel that peak, and scattering would wash it out, so λ may be too high.", "The remaining notes are on the crystal's structure and ground state.", "Learned potentials relaxed some other structures of this formula and put them higher, and DFT didn't calculate them, so one may still be lower."], "on_the_method": {"known_error": "In our tests on 16 heavy metals it gave 0.6 to 1.3 times the measured resistivities, and typically 0.85 times. Those runs had passed the checks that this one failed."}}, "run_times": {"this_property": ["PBEsol single point, 2 runs (12 atoms): 5 s (75 k-points) and 12 s (600 k-points) on 4 vCPUs (AMD EPYC).", "PBEsol relaxation (12 atoms, 245 k-points, 5 steps): 15 s on 4 vCPUs (AMD EPYC).", "PBEsol+SOC DFPT electron–phonon coupling with its ground state, Boltzmann resistivity and Eliashberg equations, 2 runs (12 atoms, 144 k-points, 18-point q-mesh): 42 min (3,888-point fine k- and q-mesh) and 48 min (9,216-point fine k- and q-mesh) on 60 vCPUs (Intel Xeon).", "Together these used 90 vCPU-hours."]}}